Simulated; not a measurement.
{"formula": "Mg2VN3", "space_group": "Cmc2_1", "property": "piezoelectric response", "method": {"name": "r²SCAN, from the Berry phases and stresses of strained cells, the Born charges and the vibrations at Γ, at 0 K", "program": "dft", "known_error": "In our tests of r²SCAN on three crystals like wurtzite, d₃₃ was 2 to 20% from the measured one, and a soft crystal's coefficients, or those whose electrons' and atoms' parts largely cancel, can be much further off."}, "notes": ["The coefficients are the independent ones of one domain, in Voigt's notation, with x along a and y in the plane of a and b. e is for a held strain, and d for a free crystal. Both change sign in the inverted crystal.", "The remaining notes are on the crystal's structure and ground state.", "The gap in r²SCAN is typically 20 to 30% too narrow, by our tests."], "values": {"largest_longitudinal_e_C_per_m2": 1.72, "largest_longitudinal_d_pC_per_N": 33.2, "largest_shear_d_pC_per_N": 36.5, "size_of_hydrostatic_d_pC_per_N": 8.5, "largest_longitudinal_g_mV_m_per_N": 167, "largest_thickness_coupling_k2_percent": 14.6, "largest_shear_thickness_coupling_k2_percent": 21.9, "largest_clamped_film_e31f_C_per_m2": 2.05, "largest_harvesting_figure_GPa": 28.1, "e_C_per_m2": {"e15": 0.18, "e24": 0.13, "e31": 0.63, "e32": 0.53, "e33": -1.72}, "d_pC_per_N": {"d15": 2.2, "d24": 1.6, "d31": 10.9, "d32": 13.8, "d33": -33.2}, "elastic_constants_GPa": {"C11": 249, "C12": 102, "C13": 106, "C22": 246, "C23": 120, "C33": 137, "C44": 79.4, "C55": 79.5, "C66": 57.5}}, "structure": {"cell": {"a": 9.849, "b": 5.788, "c": 5.05}, "sites": [["Mg", "8b", 0.1648, 0.1661, 0], ["V", "4a", 0, 0.3361, 0.4943], ["N", "4a", 0, 0.3641, 0.1296], ["N", "8b", 0.1484, 0.1839, 0.5824]], "relaxed_in": "r²SCAN", "starting_structure": "a calculated one from the Materials Project"}, "ground_state": {"method": "r²SCAN", "program": "dft", "energy_above_hull_meV_per_atom": 0, "magnetic_order": "none"}, "notes_on_the_results": {"notes": ["The longitudinal e is largest in size along c, at −1.72 C/m². Of that, +0.94 comes from the electrons with the atoms held, and −2.66 from the atoms' shifts.", "A plate's most nearly longitudinal thickness vibration has a coupling k² of up to 14.6%, with the plate's normal along c. Along it, the static permittivity with the cell held is 14.4, and the stiffness against stretching is 137 GPa. A shear thickness vibration's k² is up to 21.9%, with the normal along (x, y, z) = (0.20, 0.52, 0.83). Its motion is along (x, y, z) = (−0.25, −0.66, 0.71), with an e of 1.03 C/m² in size and a stiffness at zero field of 32.5 GPa. The static permittivity along that normal is 13.1.", "In a film that its substrate holds in the plane, the transverse coefficient e₃₁,f, which is the charge on its faces for a stretch in the plane, is up to 2.05 C/m² in size, with the film's normal along (x, y, z) = (0.20, 0.00, 0.98). With that normal, e₃₁,f is +2.05 C/m² for a stretch along (x, y, z) = (0.00, 1.00, 0.00), against +1.79 for one across that. Of the +2.05, −1.47 comes from the electrons with the atoms held, and +3.52 from the atoms' shifts. The harvesting figure e₃₁,f²/ε is up to 28.1 GPa, with the normal along c, where the film's relative permittivity is 16.8.", "In size, the largest longitudinal d is 33.2 pC/N, along c. The largest voltage coefficient g of a plate with electrodes on its faces, which is d over the free crystal's permittivity, both along its normal, is 167 mV m/N, along c. The largest shear coefficient of any cut is 36.5 pC/N in size, with the field along (x, y, z) = (0.00, 0.57, 0.82), and the shear in a plane that contains the field. The hydrostatic coefficient, which is the polarisation that an equal pressure on all sides gives, is 8.5 pC/N in size. For a field along the polar axis, in whichever sense gives the larger result, the least of the three principal strain coefficients is −13.8 pC/N."]}, "run_times": {"this_property": ["r²SCAN DFPT Γ-point phonons, permittivity and Born charges with their ground state (12 atoms, 96 k-points, further k-points of its own for the field's response): 87 s on 4 vCPUs (Intel Xeon Platinum 8175M).", "r²SCAN single point with Berry-phase polarisation, 7 runs (12 atoms, 5×5×5 k-mesh): 11 to 25 s each on 4 vCPUs (AMD EPYC), summing to 2.0 min.", "Together these used 14 vCPU-minutes."]}}